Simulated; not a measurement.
{"formula": "BaCrF6", "space_group": "C2/m", "property": "quasiparticle band gap", "method": {"name": "G₀W₀ from r²SCAN, without phonons or spin–orbit coupling, but for the values that name the coupling", "program": "VASP 6.6.1", "known_error": "In our tests on 16 magnetic insulators of 3d metals, G₀W₀ from r²SCAN missed the measured gap, mostly an optical one, by 0.35 eV on average and by 1.1 at worst, and was usually too narrow. Our tests of G₀W₀ on magnets broadened the response by 0.4 eV, and not by 0.1 as here, and didn't use VASP's spectral method."}, "notes": ["The d orbitals of Cr are filled as in the ground state, but neither r²SCAN nor G₀W₀ has a U.", "Excitations within a partly filled d shell can absorb light far below this gap.", "VASP gives the quasiparticle levels, in the ground state's magnetic order, and our own scripts extrapolate them in k-points and basis and interpolate them between k-points.", "Coordinates of k are in the reciprocal axes of the conventional cell.", "The remaining notes are on the crystal's structure and ground state.", "r²SCAN+U can choose the wrong magnetic order, or give one to a crystal that really has none.", "With a U, an order of the d orbitals can distort a crystal far more than it really does."], "caution": "Some of these results are doubtful; see the notes after them.", "values": {"band_gap_eV": 3.21, "gap_type": "direct, or nearly so", "valence_top_at": "zone-boundary point k = (0, 1, 0)", "conduction_bottom_at": "zone-boundary point k = (0, 1, 0)", "least_direct_gap_eV": 3.21, "numerical_error_eV": 0.08, "band_gap_with_spin_orbit_eV": 3.2, "band_gap_in_r²SCAN_eV": 0.72, "distance_between_the_two_spins'_valence_tops_eV": 2.06, "distance_between_the_two_spins'_conduction_bottoms_eV": 1.37, "quasiparticle_weight_at_valence_top": 0.69, "quasiparticle_weight_at_conduction_bottom": 0.66}, "structure": {"cell": {"a": 6.433, "b": 7.43, "c": 4.774, "beta": 102.79}, "sites": [["Ba", "2a", 0, 0, 0], ["Cr", "2d", 0, 0.5, 0.5], ["F", "4i", 0.2289, 0, 0.577], ["F", "8j", 0.0949, 0.3299, 0.7697]], "relaxed_in": "r²SCAN+U (U = 1 eV on Cr)", "starting_structure": "a measured one from the Crystallography Open Database"}, "ground_state": {"method": "r²SCAN+U", "program": "our DFT code", "energy_above_hull_meV_per_atom": 0, "band_gap_eV": 1.07, "magnetic_order": "ferromagnetic", "kind_of_order_is_decided_in_this_method": false}, "notes_on_the_results": {"notes": ["Both edges belong to the majority spin.", "Other k-points, in another valley or along a flat band, lie so near an edge in energy that whether the gap is direct is too close to tell.", "The valence top of the majority spin lies 2.06 eV above the other spin's, and the conduction bottom of the majority spin lies 1.37 eV below the other spin's. The two bottoms lie 1.50 eV apart in r²SCAN+U and 1.39 eV apart in r²SCAN.", "By their charge within the atoms' spheres, the states at the top are 62% Cr d and 31% F p, and those at the bottom 76% Cr d and 16% F p. Those at the other spin's bottom are 80% Cr d and 11% F p. In these runs r²SCAN's own gap is 0.72 eV. The electrons' permittivity ε∞, in the RPA on r²SCAN's orbitals, is 2.6 on the finest mesh. The quasiparticles' weights Z are 0.69 at the top and 0.66 at the bottom.", "Convergence: meshes of 8, 12 and 27 k-points, with the screening and the empty bands cut off at 100 eV, put the two edge states 3.33 eV apart. Extrapolating the mesh changes that by −0.01 eV, and extrapolating the basis by −0.12 eV. These steps are numerical, and only their sum is G₀W₀'s gap. The basis's effect was found on a coarse mesh, with cutoffs of up to 400 eV, and carried to these states by a fit on their orbitals. The gap's numerical error is about ±0.08 eV, mostly from the basis. The error of the conduction bottoms' distance is about ±0.11 eV.", "With spin–orbit coupling and the spins along c, the gap is 3.20 eV and the two spins' conduction bottoms lie 1.39 eV apart. The shifts are those of like states in self-consistent r²SCAN+U, at the edges' k-points and others near them in energy. That run has a U of 4 eV, starts from the collinear filling of the d orbitals, and tries no other.", "The main G₀W₀ runs broaden the response by 0.1 eV, on 512 frequencies, and find the self-energy by VASP's spectral method, with their GW step on an unpatched build. Those for the basis's effect, of which only the differences are used, broaden it by 0.4 eV, on 128, with the same method and build. The numerical error has no term for either broadening, which can leave the gap too wide where the starting gap is narrow.", "The remaining notes are on the crystal's structure and ground state.", "The crystal's relaxation began in space group R-3m with 8 atoms in the primitive cell, and didn't keep that symmetry.", "Learned potentials relaxed some other structures of this formula and put them higher, and DFT didn't calculate them, so one may still be lower.", "The magnetic order is undecided, since the lowest states are too close to rank with confidence.", "The gap depends on the order: in r²SCAN+U and on the same k-points, another state, with opposed spins and no net moment, has a gap that is 0.10 eV wider."]}, "run_times": {"this_property": ["Our DFT code, r²SCAN+U single point with band energies (8 atoms, 384 k-points, bands at 11 k-points, spin-polarised): 10 s on 16 vCPUs (Intel Xeon)."]}}